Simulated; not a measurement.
{"subject": "Diffusion of one Ru adatom at a close-packed step of Cu(100)", "series": ["Adatoms at a close-packed step of Cu(100), in which the adatom changes", "Ru adatoms at a close-packed step of metals' fcc (100) faces, in which the substrate's metal changes"], "substrate": "The cell has Cu₈₀ and one adatom, in 10.07 × 11.54 Å at 84°, and is 22.9 Å high. It was cut from the fcc crystal (a = 3.561 Å in r²SCAN+rVV10), with close-packed rows along x, and its lowest 40 atoms are held. The slab is the vicinal (9 1 1) face, whose straight steps have no kinks and lie only four or five rows apart. The clean slab was relaxed in each semilocal method, also from one random shake, which found nothing lower by over 0.02 eV. No other reconstruction was tried, whatever the real face does.", "method": {"r²SCAN+rVV10": "Plane-wave PAW in the DFT code, with a cutoff of 450 eV (the middle of a smooth one), 3 × 3 k-points centred on Γ, Gaussian smearing of 0.15 eV extrapolated to zero, and a dipole correction. Spin is collinear, with a free moment. Each site and saddle is converged to 0.03 eV/Å on DFT's own forces, and each saddle's DFT curvature along its path is negative or nearly zero, unless a doubt says otherwise. Forces had an SCF tolerance of 1e-6 eV an atom, which is looser than the default. Each energy had the default, and the program's search for lower electronic states.", "PBEsol": "Converged in the same way at its own lattice constant (+0.1%), with a cutoff of 420 eV. Its points began at r²SCAN+rVV10's, and it had no search of its own for other sites or paths.", "RPBE": "Converged in the same way at its own lattice constant (+3.2%), with a cutoff of 420 eV. Its points began at r²SCAN+rVV10's, and it had no search of its own for other sites or paths.", "search": "The learned potential PET-MAD-S v1.6.0 and then PET-OMat-S v1.0.0, corrected to this case's 30 r²SCAN+rVV10 points, proposed the structures. From 19 unlike places it found 4 sites and traced 6 paths between sites, and 1 exchange with one surface atom, of which DFT followed the lowest if it came within about 0.6 eV of the hops. Every energy here is DFT's, but which sites a saddle joins, and the stability of each point in other directions, rest on that corrected potential.", "left_out": "The energies have no zero-point or thermal part, and no spin–orbit coupling. The cell is neutral, and the surface has no defects but those named."}, "known_errors": ["Against 5 measured barriers along steps, r²SCAN+rVV10's median error is 35% (0.27 eV), and against 10 measured Ehrlich–Schwoebel barriers it is 0.15 eV (120% of their mean size), with 0.68 eV the worst. PBEsol's are 39% and 136%, and RPBE's 30% and 98%. Always guessing the median measured value would err by 18% and 0.05 eV (44%), so both miss our marks. It was noticed afterwards that one measured descent probably counts from a trap at the step's brink. Counted so, r²SCAN+rVV10's median error falls to 0.10 eV (85%), which still misses. Real steps have kinks, at which descent can be easier. On flat faces, mostly of metals, r²SCAN+rVV10's barriers have a median error of 26% against 87 measurements, which misses our mark of 20%.", "Against 26 measured adsorption energies of metal atoms, nearly all on metals, r²SCAN+rVV10's median error is 26% (0.53 eV; always guessing the measured median gives 15%), and it binds too strongly in 21. That misses our mark of 10%.", "A harder search from other starts, begun on another potential, was made for 7 random cases of this sort (1 slower one had not ended, and may do worse). It changed none of 27 barriers by over 0.03 eV, and 1 more had a value in only one of the searches. Rearranged structures are only met by chance, and it met one over 0.1 eV below the usual search's lowest in none of those cases.", "In 4 random cases at steps, one more layer with a finer k-mesh and more vacuum changed barriers by a mean of 0.02 eV (4% of their mean size) and at most 0.05 eV, and adsorption energies by a mean of 0.01 eV (1% or less of their mean size) and at most 0.01 eV. It changed one case's Ehrlich–Schwoebel barriers by more, from +0.09 to -0.06 eV by a hop, and from -0.07 to -0.16 by exchange. Wider terraces weren't tried. "], "meanings": "An adsorption energy is from the clean slab and the free atom, and is negative where the atom binds. The terrace's hop runs along the step, between the first and second rows behind the edge's own. A barrier for descending counts from the lowest site at the brink, or from the terrace's if the brink has none. An Ehrlich–Schwoebel barrier is the descent's saddle less that of the terrace's hop. In an exchange the adatom takes the place of an atom of the edge, and pushes it out to the step's foot. Exchange on the terrace and along the foot isn't covered, though on some (100) faces it is the terrace's easier move.", "doubts": ["Some of these results are doubtful; see the notes after them."], "energies_eV": {"barrier for hopping on the terrace": {"r²SCAN+rVV10": 0.758, "PBEsol": 0.931, "RPBE": 0.782}, "barrier for hopping along the step's foot": {"r²SCAN+rVV10": 0.415, "PBEsol": 0.48, "RPBE": 0.396}, "barrier for descending by a hop": {"r²SCAN+rVV10": 1.317, "PBEsol": 1.572, "RPBE": 1.225}, "Ehrlich–Schwoebel barrier, by a hop": {"r²SCAN+rVV10": 0.623, "PBEsol": 0.688, "RPBE": 0.485}, "barrier for descending by exchange": {"r²SCAN+rVV10": 0.468, "PBEsol": 0.385, "RPBE": 0.346}, "Ehrlich–Schwoebel barrier, by exchange": {"r²SCAN+rVV10": -0.227, "PBEsol": -0.499, "RPBE": -0.394}, "energy at the step's foot, from the terrace": {"r²SCAN+rVV10": -0.606, "PBEsol": -0.651, "RPBE": -0.482}, "adsorption energy at the step's foot": {"r²SCAN+rVV10": -4.467, "PBEsol": -5.169, "RPBE": -3.675}, "adsorption energy in the rearranged structure": {"r²SCAN+rVV10": -4.82}}, "agreement_between_methods": ["The barrier for hopping along the step's foot spans 0.084 eV among these 3 methods, or 20% of their mean size.", "The adsorption energy at the step's foot spans 1.494 eV among these 3 methods, or 34% of their mean size.", "Of descent by a hop and descent by exchange, descent by exchange is lower in r²SCAN+rVV10, PBEsol and RPBE.", "They agree on the sign of each energy that more than one of them gives."], "rates_per_second": {"about": "At 25, 100, 250 and 400 °C, for crossing one copy of that saddle from the site that its barrier counts from, by transition-state theory with no tunnelling or recrossing. Every method takes r²SCAN+rVV10's prefactors, which treat the adatom alone, on a held slab, as a quantum harmonic oscillator. The prefactors haven't been checked against measurements, and an error of 0.1 eV in a barrier changes a rate 49-fold at 25 °C and 5.6-fold at 400 °C.", "hopping on the terrace": {"prefactor": "3.9e12, 3.8e12, 3.8e12, 3.8e12 (from vibrations of 3.6, 3.6 and 4.7 THz at the site, and 3.3 and 4.8 THz across the saddle)", "r²SCAN+rVV10": "5.9e-1, 2.2e2, 1.9e5, 8.0e6", "PBEsol": "7.1e-4, 1.0e0, 4.1e3, 4.1e5", "RPBE": "2.3e-1, 1.1e2, 1.1e5, 5.3e6", "fastest_over_slowest": "8.4e2, 2.2e2, 46, 20"}, "hopping along the step's foot": {"prefactor": "3.2e12, 3.2e12, 3.2e12, 3.2e12 (from vibrations of 3.1, 4.0 and 4.8 THz at the site, and 3.7 and 5.0 THz across the saddle)", "r²SCAN+rVV10": "3.1e5, 8.0e6, 3.2e8, 2.5e9", "PBEsol": "2.5e4, 1.1e6, 7.6e7, 8.1e8", "RPBE": "6.5e5, 1.4e7, 4.9e8, 3.5e9", "fastest_over_slowest": "26, 14, 6.4, 4.3"}, "descending by a hop": {"prefactor": "4.7e12, 4.7e12, 4.6e12, 4.6e12 (from vibrations of 3.5, 3.6 and 4.7 THz at the site, and 2.9 and 4.5 THz across the saddle)", "r²SCAN+rVV10": "2.6e-10, 7.6e-6, 9.5e-1, 6.4e2", "PBEsol": "1.3e-14, 2.7e-9, 3.3e-3, 7.9e0", "RPBE": "9.2e-9, 1.3e-4, 7.3e0, 3.1e3", "fastest_over_slowest": "7.3e5, 4.9e4, 2.2e3, 4.0e2"}, "descending by exchange": {"prefactor": "3.9e12, 3.8e12, 3.8e12, 3.8e12 (assumed to be that for hopping on the terrace, so these rates may be tenfold off or more)", "r²SCAN+rVV10": "4.7e4, 1.8e6, 1.2e8, 1.2e9", "PBEsol": "1.2e6, 2.4e7, 7.5e8, 5.0e9", "RPBE": "5.5e6, 8.1e7, 1.8e9, 9.8e9", "fastest_over_slowest": "1.2e2, 44, 15, 8.2"}}, "sites_and_saddles_in_r²SCAN+rVV10": {"terrace site": {"nearest_neighbours_A": "2 Cu at 2.44, 2 Cu at 2.45", "distance_beyond_the_edge's_row_A": -3.74, "height_over_the_edge's_row_A": 1.69, "most_displaced_atom_of_the_slab": "Cu, by 0.08 Å", "adatom's_Bader_charge_e": -0.03, "adatom's_Hirshfeld_moment_muB": 2.24, "cell's_moment_muB": 2.24, "change_in_the_work_function_eV": -0.24, "atoms_around_the_adatom_A": "Ru 0.00 0.00 0.00; Cu -1.31 -1.04 -1.78; Cu 1.31 -1.04 -1.78; Cu 1.30 1.53 -1.39; Cu -1.31 1.53 -1.39; Cu 0.00 0.52 -3.31; Cu 0.00 -1.96 -3.71"}, "saddle on the terrace": {"energy_over_the_terrace_site_eV": 0.758, "nearest_neighbours_A": "1 Cu at 2.35, 1 Cu at 2.36", "distance_beyond_the_edge's_row_A": -3.72, "height_over_the_edge's_row_A": 1.86, "most_displaced_atom_of_the_slab": "Cu, by 0.17 Å", "adatom's_Bader_charge_e": 0.07, "adatom's_Hirshfeld_moment_muB": 2.64, "cell's_moment_muB": 2.62, "change_in_the_work_function_eV": -0.31, "adatom's_rough_share_of_the_motion_along_the_path": 0.92, "atoms_around_the_adatom_A": "Ru 0.00 0.00 0.00; Cu 0.00 -1.08 -2.09; Cu 0.00 1.65 -1.68; Cu 2.47 1.46 -1.53; Cu -2.47 1.47 -1.53; Cu -2.47 -0.97 -1.90; Cu 2.47 -0.98 -1.91; Cu 1.26 0.54 -3.52; Cu -1.27 0.54 -3.52"}, "site at the brink": {"energy_over_the_terrace_site_eV": 0.063, "nearest_neighbours_A": "2 Cu at 2.44, 1 Cu at 2.45, 1 Cu at 2.46", "distance_beyond_the_edge's_row_A": -1.22, "height_over_the_edge's_row_A": 1.67, "most_displaced_atom_of_the_slab": "Cu, by 0.07 Å", "adatom's_Bader_charge_e": -0.04, "adatom's_Hirshfeld_moment_muB": 2.18, "cell's_moment_muB": 2.22, "change_in_the_work_function_eV": -0.27, "atoms_around_the_adatom_A": "Ru 0.00 0.00 0.00; Cu -1.30 -1.05 -1.78; Cu 1.31 -1.05 -1.77; Cu 1.30 1.51 -1.43; Cu -1.30 1.52 -1.43; Cu 0.00 0.52 -3.30; Cu 0.00 -1.96 -3.70; Cu 0.00 3.06 -2.86; Cu -2.52 0.54 -3.32; Cu 2.52 0.53 -3.32"}, "saddle of the descent by a hop": {"energy_over_the_terrace_site_eV": 1.381, "nearest_neighbours_A": "2 Cu at 2.39", "distance_beyond_the_edge's_row_A": 0.63, "height_over_the_edge's_row_A": 1.84, "most_displaced_atom_of_the_slab": "Cu, by 0.08 Å", "adatom's_Bader_charge_e": 0.1, "adatom's_Hirshfeld_moment_muB": 2.82, "cell's_moment_muB": 2.84, "change_in_the_work_function_eV": -0.41, "adatom's_rough_share_of_the_motion_along_the_path": 0.95, "atoms_around_the_adatom_A": "Ru 0.00 0.00 0.00; Cu -1.33 -0.35 -1.95; Cu 1.33 -0.35 -1.95; Cu 0.00 1.27 -3.27; Cu -1.25 -2.80 -2.23; Cu 1.26 -2.80 -2.23; Cu 0.00 -1.28 -3.79"}, "saddle of the descent by exchange": {"energy_over_the_terrace_site_eV": 0.531, "nearest_neighbours_A": "1 Cu at 2.34, 1 Cu at 2.37, 1 Cu at 2.42, 1 Cu at 2.54, 1 Cu at 2.75", "distance_beyond_the_edge's_row_A": -0.94, "height_over_the_edge's_row_A": 1.19, "most_displaced_atom_of_the_slab": "Cu, by 1.05 Å, with its neighbours 1 Cu at 2.32, 1 Cu at 2.35, 1 Ru at 2.37, 1 Cu at 2.55 Å", "adatom's_Bader_charge_e": -0.06, "adatom's_Hirshfeld_moment_muB": 2.04, "cell's_moment_muB": 2.09, "change_in_the_work_function_eV": -0.14, "adatom's_rough_share_of_the_motion_along_the_path": 0.41, "atoms_around_the_adatom_A": "Ru 0.00 0.00 0.00; Cu -0.93 -1.65 -1.39; Cu -0.83 2.11 -0.69; Cu 1.83 1.25 -0.98; Cu 1.72 -1.35 -1.29; Cu 0.41 0.18 -2.71; Cu -2.01 0.17 -2.84; Cu -3.19 1.17 -1.00; Cu 0.53 2.69 -2.52; Cu -3.35 -1.33 -1.36; Cu 0.46 -2.31 -3.27; Cu 2.97 0.19 -2.87"}, "site at the step's foot": {"energy_over_the_terrace_site_eV": -0.606, "nearest_neighbours_A": "2 Cu at 2.46, 2 Cu at 2.51, 1 Cu at 2.52", "distance_beyond_the_edge's_row_A": 2.52, "height_over_the_edge's_row_A": 0.03, "most_displaced_atom_of_the_slab": "Cu, by 0.08 Å", "adatom's_Bader_charge_e": -0.04, "adatom's_Hirshfeld_moment_muB": 2.07, "cell's_moment_muB": 2.05, "change_in_the_work_function_eV": -0.12, "atoms_around_the_adatom_A": "Ru 0.00 0.00 0.00; Cu -1.30 -0.91 -1.88; Cu 1.31 -0.92 -1.88; Cu -1.29 1.59 -1.45; Cu 1.29 1.58 -1.46; Cu 0.00 -2.49 -0.40; Cu 0.00 0.60 -3.43; Cu -2.50 -2.45 -0.40; Cu 2.51 -2.46 -0.40"}, "saddle along the step's foot": {"energy_over_the_terrace_site_eV": -0.191, "nearest_neighbours_A": "1 Cu at 2.37, 1 Cu at 2.49, 1 Cu at 2.55, 1 Cu at 2.56", "distance_beyond_the_edge's_row_A": 2.27, "height_over_the_edge's_row_A": 0.27, "most_displaced_atom_of_the_slab": "Cu, by 0.25 Å", "adatom's_Bader_charge_e": 0.0, "adatom's_Hirshfeld_moment_muB": 2.23, "cell's_moment_muB": 2.15, "change_in_the_work_function_eV": -0.14, "adatom's_rough_share_of_the_motion_along_the_path": 0.85, "atoms_around_the_adatom_A": "Ru 0.00 0.00 0.00; Cu 0.00 -0.69 -2.26; Cu 0.00 1.83 -1.69; Cu 1.25 -2.15 -0.58; Cu -1.25 -2.15 -0.58; Cu 2.50 -0.58 -1.98; Cu -2.50 -0.58 -1.98; Cu 2.49 1.86 -1.66; Cu -2.50 1.86 -1.66; Cu 1.28 0.88 -3.65; Cu -1.28 0.88 -3.65; Cu 0.00 -3.15 -2.48"}, "rearranged structure": {"energy_over_the_terrace_site_eV": -0.958, "nearest_neighbours_A": "2 Cu at 2.54, 3 Cu at 2.55, 2 Cu at 2.56, 1 Cu at 2.57", "distance_beyond_the_edge's_row_A": -4.97, "height_over_the_edge's_row_A": 0.16, "most_displaced_atom_of_the_slab": "Cu, by 2.52 Å, with its neighbours 1 Cu at 2.43, 2 Cu at 2.50, 1 Cu at 2.52, 2 Cu at 2.53, 1 Ru at 2.54, 1 Cu at 2.54, 1 Cu at 2.55 Å", "adatom's_Bader_charge_e": -0.12, "adatom's_Hirshfeld_moment_muB": 1.5, "cell's_moment_muB": 1.57, "change_in_the_work_function_eV": -0.02, "atoms_around_the_adatom_A": "Ru 0.00 0.00 0.00; Cu -0.03 -2.51 -0.41; Cu -0.01 2.52 0.30; Cu 1.25 1.51 -1.63; Cu 2.55 0.00 -0.08; Cu -2.55 -0.01 -0.09; Cu -1.27 1.51 -1.63; Cu 1.25 -0.99 -2.00; Cu -1.26 -0.99 -2.01; Cu 2.50 2.47 0.29; Cu -2.52 2.45 0.28; Cu 2.50 -2.47 -0.42; Cu -2.53 -2.47 -0.47; Cu -0.01 0.55 -3.58"}}, "clean_surface": {"work_function_eV": {"r²SCAN+rVV10": 4.56, "PBEsol": 4.6, "RPBE": 4.28}}, "free_atom": {"moment_muB": {"r²SCAN+rVV10": 4.0, "PBEsol": 4.0, "RPBE": 4.0}}, "notes_on_the_results": {"doubts": ["The search met a structure in which the atom has gone beneath the surface, or displaced or reacted with its atoms, and which is 0.35 eV lower in r²SCAN+rVV10. So any barriers are those of a metastable adatom, and the barrier to that structure, which wasn't calculated, may be lower."]}, "run_times": ["r²SCAN+rVV10 relaxation of a bulk metal in the DFT code (1 atoms): 8 s on 8 vCPUs (AMD EPYC).", "r²SCAN+rVV10 relaxation of a clean slab (80 atoms): 394 s on 16 vCPUs (AMD EPYC).", "search for sites and paths on the learned potential PET-MAD-S v1.6.0 (81 atoms): 517 s on 8 vCPUs (AMD EPYC).", "r²SCAN+rVV10 single points that steer the search in the DFT code, 6 runs (81 atoms): 164 to 633 s each on 16 vCPUs (AMD EPYC).", "search for sites and paths on the learned potential PET-OMat-S v1.0.0, corrected to the DFT points so far, 3 runs (81 atoms): 108 to 387 s each on 8 vCPUs (AMD EPYC, Intel Xeon).", "r²SCAN+rVV10 points that settle a minimum, and its search for lower states, in the DFT code, 4 runs (81 atoms): 368 to 1,242 s each on 16 vCPUs (AMD EPYC, Intel Xeon).", "r²SCAN+rVV10 points that settle a saddle, and its search for lower states, in the DFT code, 4 runs (81 atoms): 576 to 1,346 s each on 16 vCPUs (AMD EPYC, Intel Xeon).", "r²SCAN+rVV10 single point of a clean slab, with the search for lower states, in the DFT code (80 atoms): 399 s on 16 vCPUs (AMD EPYC).", "r²SCAN+rVV10 states of a free atom in the DFT code (1 atoms): 40 s on 8 vCPUs (AMD EPYC).", "r²SCAN+rVV10 single points for the adatom's vibrations in the DFT code, 6 runs (81 atoms): 585 to 1,931 s each on 16 vCPUs (AMD EPYC, Intel Xeon).", "PBEsol relaxation of a bulk metal in the DFT code (1 atoms): 7 s on 8 vCPUs (AMD EPYC).", "PBEsol relaxation of a clean slab, 2 runs (80 atoms): 33 to 232 s each on 16 vCPUs (AMD EPYC).", "PBEsol single point of a clean slab, with the search for lower states, in the DFT code (80 atoms): 256 s on 16 vCPUs (AMD EPYC).", "PBEsol states of a free atom in the DFT code (1 atoms): 14 s on 8 vCPUs (AMD EPYC).", "PBEsol points that settle a minimum, and its search for lower states, in the DFT code, 3 runs (81 atoms): 257 to 538 s each on 16 vCPUs (AMD EPYC, Intel Xeon).", "PBEsol points that settle a saddle, and its search for lower states, in the DFT code, 4 runs (81 atoms): 430 to 765 s each on 16 vCPUs (AMD EPYC, Intel Xeon).", "RPBE relaxation of a bulk metal in the DFT code (1 atoms): 6 s on 8 vCPUs (AMD EPYC).", "RPBE relaxation of a clean slab, 2 runs (80 atoms): 34 to 230 s each on 16 vCPUs (AMD EPYC).", "RPBE single point of a clean slab, with the search for lower states, in the DFT code (80 atoms): 323 s on 16 vCPUs (AMD EPYC).", "RPBE states of a free atom in the DFT code (1 atoms): 16 s on 8 vCPUs (AMD EPYC).", "RPBE points that settle a minimum, and its search for lower states, in the DFT code, 3 runs (81 atoms): 353 to 643 s each on 16 vCPUs (AMD EPYC, Intel Xeon).", "RPBE points that settle a saddle, and its search for lower states, in the DFT code, 4 runs (81 atoms): 399 to 908 s each on 16 vCPUs (AMD EPYC)."]}